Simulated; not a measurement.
{"formula": "Ba2PoI2", "space_group": "P-3m1", "property": "refractive index and optical absorption", "method": {"name": "r²SCAN with spin–orbit coupling, by independent particles, with the shift that would give HSE06's gap without the coupling, and without excitons, local fields or phonons", "program": "dft", "known_error": "In our tests it missed 15 measured gaps of compounds of Tl, Pb or Bi by 0.4 eV on average, mostly too low, and eight refractive indices were 4% too high."}, "notes": ["Each transition is smeared by 0.1 eV, which limits how well an onset is placed.", "Local fields would lower the index and the absorption most for light polarised perpendicular to its layers. In our tests on four layered semiconductors, that index less the one within the layers was 0.2 to 0.6 too high, so a large birefringence may be half the real one, and a small one many times too small or of the wrong sign.", "The remaining notes are on the crystal's structure and ground state.", "Nearly all the compounds of Po from which the hull is built are copies of like elements' compounds, so a missing competing phase is likelier than usual.", "Without spin–orbit coupling, the gap in r²SCAN+rVV10 of a compound of Pb, Bi or Po can be far wider than the real one, as it is in PbTe and Bi₂Te₃.", "With spin–orbit coupling a gap in r²SCAN+rVV10 is usually too narrow, so it needn't be nearer the real one than the gap without."], "caution": "Some of these results are doubtful; see the notes after them.", "values": {"refractive_index_at_long_wavelengths": 2.12, "electronic_permittivity": 4.51, "refractive_index_at_589_nm": 2.27, "refractive_index_at_589_nm_by_polarisation": {"across c": 2.3, "along c": 2.22}, "birefringence_at_long_wavelengths": 0.05, "birefringence_at_589_nm": 0.081, "abbe_number": null, "onset_of_direct_absorption_at_1_per_μm_eV": 2.94, "onset_above_band_gap_eV": 0.4, "onset_of_direct_absorption_at_10_per_μm_eV": 3.22, "direct_absorption_at_589_nm_per_μm": 0, "efficiency_of_an_ideal_solar_cell_0.5_μm_thick_by_direct_absorption_percent": 4.5}, "structure": {"cell": {"a": 5.159, "c": 10.417}, "sites": [["Ba", "2d", "1/3", "2/3", 0.1953], ["Po", "1a", 0, 0, 0], ["I", "2d", "1/3", "2/3", 0.6412]], "relaxed_in": "r²SCAN+rVV10", "starting_structure": "a guess, made by putting other elements into another crystal's structure, with its cell estimated from like compounds, by learned potentials and a fit to DFT's volumes"}, "ground_state": {"method": "r²SCAN+rVV10", "program": "dft", "energy_above_hull_meV_per_atom": 58, "magnetic_order": "none"}, "notes_on_the_results": {"notes": ["Every transition is moved up by 0.40 eV, which without the coupling would make the least direct gap 3.47 eV, as in HSE06. The coupling narrows r²SCAN's least direct gap by 0.53 eV, to 2.53 eV, which the shift makes 2.94 eV. It narrows r²SCAN's band gap by 0.60 eV, and the same change turns the 3.15 eV in HSE06 into 2.54 eV.", "Up to 10 eV, the mean ε₂, smoothed by 0.1 eV, has peaks of 3.9 at 3.5 eV and 6.1 at 5.7 eV.", "The mean index rises by 0.1514 from 656 to 486 nm, for an Abbe number of 8.4, which doesn't count, since with phonons the crystal would absorb some of that light across its indirect gap.", "Sunlight (AM1.5G) offers 5.7 mA/cm² above the band gap of 2.54 eV, of which a film 500 nm thick on a mirror, with no reflection at its front, absorbs 2.2 by direct transitions. With only the radiative loss of a perfect absorber with that gap, a film's efficiency would be 4.5%. With so indirect a gap a real film also absorbs with a phonon's help, as silicon does, and could be far more efficient.", "Without the coupling, by the same functional and shift, absorption would reach 1 per μm at 3.47 eV, which is 0.32 eV above its band gap of 3.15 eV; the index at 589 nm would be 2.22; the Abbe number would be 11.9; a film's efficiency would be 1.3%."]}, "run_times": {"this_property": ["r²SCAN single point, 2 runs (5 atoms): 7 s (75 k-points) and 14 s (196 k-points) on 4 vCPUs (Intel Xeon).", "r²SCAN single point with band energies, 3 runs (5 atoms, 75 k-points): from 8 s (bands at 20 k-points) to 13 s (bands at 52 k-points) on 4 vCPUs (Intel Xeon), summing to 30 s.", "HSE06 single point with band energies (5 atoms, 75 k-points, bands at 5 k-points): 44 s on 16 vCPUs (Intel Xeon).", "r²SCAN+SOC single point with band energies (5 atoms, 75 k-points, with a search for the band edges over many further k-points): 85 s on 16 vCPUs (Intel Xeon).", "r²SCAN+SOC single point with independent-particle optics (5 atoms, 108 k-points, 6,912-point k-mesh for the optics, 100 empty bands): 23 min on 32 vCPUs (Intel Xeon).", "r²SCAN single point with independent-particle optics (5 atoms, 108 k-points, 6,912-point k-mesh for the optics, 50 empty bands): 3.6 min on 16 vCPUs (Intel Xeon).", "r²SCAN single point with independent-particle optics (5 atoms, 72 k-points, 50 empty bands, k·p interpolation between the k-points): 7.0 min on 4 vCPUs (Intel Xeon).", "Together these used 14 vCPU-hours."]}}